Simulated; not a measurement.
{"series": "Knocking GeH off Si₀.₅Ge₀.₅(100)-(2×1), with one H on each dimer atom, from atom 51", "what_changes": "the kick's angle from the normal, at one azimuth", "about": "These values are gathered from the members' own records, and the series may have further members that aren't given here. A pair of members is compared in the methods that have both. The methods disagree on it if two put it in opposite orders, each by more than any stated margin, and it's otherwise too close to tell if one is within that margin. Signs are counted likewise. A percentage is null where the mean size is within the margin. Agreement between methods doesn't show that they're right.", "quantities": [{"quantity": "the least kick that takes it off, in eV", "methods_and_checks": ["Molecular dynamics in r²SCAN in VASP, on few k-points, with each threshold found to within 3%. Where surfaces are compared, each has one site, chosen for its few bonds to the host, and beside a foreign atom if any is. It needn't be the easiest site. A group's atoms all get the same velocity, and the threshold for a recoil of just one of them could be quite different. A sample was searched again in other functionals. Three thresholds in r²SCAN were checked against electron-beam damage. A threshold's largest part is the energy to free an atom, which was checked by 24 elements' cohesive energies, without zero-point or spin–orbit terms. In r²SCAN those are a mean of 0.36 eV (6%) off, and the differences between elements 0.51 eV (25%), of which 94% have the right sign. The three thresholds meet the marks that were set beforehand, and those differences miss theirs, of 20%. Neither check has a surface of this sort, so it's unchecked."], "members": [{"member": "0°", "note": "After a weaker kick it comes back while moving fast sideways, and might then bounce off.", "r²SCAN": 8.51}, {"member": "25°", "r²SCAN": 8.1}, {"member": "50°", "note": "After a weaker kick it comes back while moving fast sideways, and might then bounce off.", "r²SCAN": 8.8}]}, {"quantity": "the frozen removal energy, in eV", "methods_and_checks": ["In VASP, on few k-points. The energy to take the kicked atoms far away with every atom frozen, theirs and the slab's, as single points on the r²SCAN structure. The slab and the free atoms are each neutral, and each the lowest that a few starting spins led to. The other methods start from r²SCAN's electronic states, and only rVV10 has long-range dispersion. Nothing relaxes, so it's more than a desorption energy. It can't be measured."], "members": [{"member": "0°", "r²SCAN": 6.03, "r²SCAN+rVV10": 6.19, "PBEsol": 6.09, "RPBE": 5.15, "HSE06": 6.12}, {"member": "25°", "r²SCAN": 6.03, "r²SCAN+rVV10": 6.19, "PBEsol": 6.09, "RPBE": 5.15, "HSE06": 6.12}, {"member": "50°", "r²SCAN": 6.03, "r²SCAN+rVV10": 6.19, "PBEsol": 6.09, "RPBE": 5.15, "HSE06": 6.12}], "agreement": {"margin": 0.1, "all methods": {"on_each_member's_sign": {"agree": 3, "disagree": 0}, "on_each_pair's_order": {"agree": 0, "disagree": 0, "too_close_to_tell": 3}}, "r²SCAN+rVV10 against r²SCAN": {"on_each_member's_sign": {"agree": 3, "disagree": 0}, "on_each_pair's_order": {"agree": 0, "disagree": 0, "too_close_to_tell": 3}, "mean_difference": 0.16, "mean_absolute_difference_as_percent_of_the_mean_size": 2.7, "mean_absolute_difference_in_changes_between_members_as_percent_of_their_mean_size": null}, "PBEsol against r²SCAN": {"on_each_member's_sign": {"agree": 3, "disagree": 0}, "on_each_pair's_order": {"agree": 0, "disagree": 0, "too_close_to_tell": 3}, "mean_difference": 0.06, "mean_absolute_difference_as_percent_of_the_mean_size": 1.0, "mean_absolute_difference_in_changes_between_members_as_percent_of_their_mean_size": null}, "RPBE against r²SCAN": {"on_each_member's_sign": {"agree": 3, "disagree": 0}, "on_each_pair's_order": {"agree": 0, "disagree": 0, "too_close_to_tell": 3}, "mean_difference": -0.88, "mean_absolute_difference_as_percent_of_the_mean_size": 14.6, "mean_absolute_difference_in_changes_between_members_as_percent_of_their_mean_size": null}, "HSE06 against r²SCAN": {"on_each_member's_sign": {"agree": 3, "disagree": 0}, "on_each_pair's_order": {"agree": 0, "disagree": 0, "too_close_to_tell": 3}, "mean_difference": 0.09, "mean_absolute_difference_as_percent_of_the_mean_size": 1.5, "mean_absolute_difference_in_changes_between_members_as_percent_of_their_mean_size": null}}}]}